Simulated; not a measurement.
{"material": "amorphous SiO₂/largely crystalline HfO₂ with an oxide layer of 50% Ag and 50% Sr, at 10.9×10¹⁴ cations/cm²", "family": "thinner and thicker dipole layers between amorphous silica and largely crystalline hafnia", "design": {"dopant": "Ag", "codopant": "Sr", "share": 50, "cations": 12}, "added_cations_1e14_per_cm2": {"Ag": 5.44, "Sr": 5.44}, "method": "Learned potentials made this structure. NEP89 quenched the two films, and PET-MAD relaxed them, and then, with every mass set to 25 u, melted the middle of the stack at 5000 K, held it at 3200 K for 4.5 ps, cooled it to 1400 K in 9 ps and then to 100 K, and relaxed it. r²SCAN at 500 eV (PAW, Γ point, dipole correction) then relaxed it for up to 12 steps, towards 0.12 eV/Å. Atoms tagged 0 stayed where the potentials put them, and those tagged 2 moved as one body. The undoped stacks' and crystalline oxides' values were calculated beforehand in the DFT code, with the same PAW files. A threshold shift is the vacuum step of a blank, which is the same stack with a layer of HfO₂, less this stack's. The blank's layer has as many cations as this one. What HSE06 adds to the blank is taken from a blank with eight. No cell was tested for whether bonds still join the silica to the hafnia.", "check_against_measurements": "At this dose the method failed its check. With La, Al and Y, mean shifts from the blank were 0.37 V off, where predicting no shift gives 0.29, though the three came out in the measured order. From the stack with no layer, which wasn't the check's zero, they were 0.20 V off. The measured values were interpolated or scaled from other doses, and the other elements and quantities are unchecked at this one. No measured shift was compared for Ag. Measured with Sr alone, in other stacks: the most negative of five caps of unknown dose (Kirsch et al., Applied Physics Letters, 2008), whose shifts were 0.25 to 0.6 V in size (Sivasubramani et al., VLSI Symposium 2007).", "limits": "There is no silicon channel, gate metal or fixed charge, and the layer was put at the interface by hand. The potentials have no explicit long-range electrostatics. PET-MAD's energies favour large dipoles more than r²SCAN's do, so it probably exaggerates differences between layers. The slab's free faces can set its gap. The melt's height is fixed by an assumed volume for each oxide, which the added thickness mostly repeats.", "note": "This is one small glass. Its step scatters from glass to glass by 0.6 to 1.2 V, depending on the layer, so only the mean of many is a prediction. A state's shares are as the DFT code divides it among the atoms, and another division would give other shares.", "zero_of_the_shifts": "The blank only adds HfO₂ to HfO₂, which should shift nothing, yet its vacuum step lies 0.41 ± 0.05 V from that of the stack with no layer, for an unknown cause. So the zero of these shifts is unsure by about that much, and those from the blank were mostly more negative than the measured ones.", "threshold_shift_of_all_cells_V": {"mean": -1.502, "standard_error": 0.084, "cells": 121, "mean_from_the_stack_with_no_layer": -1.075}, "r2SCAN": {"vacuum_step_hafnia_less_silica_eV": 0.064, "slab_gap_eV": 1.68, "highest_filled_state_shares": {"O": 0.56, "Si": 0.01, "Hf": 0.02, "Ag": 0.4, "Sr": 0.01}, "lowest_empty_state_shares": {"O": 0.33, "Si": 0.02, "Hf": 0.01, "Ag": 0.56, "Sr": 0.07}, "threshold_shift_V": -1.893, "largest_force_left_eV_per_angstrom": 0.093, "dopants": {"Ag": {"effective_coordination_number": 2.38, "oxygen_bond_angstrom": 2.205, "share_of_its_oxygens_on_Si": 0.46, "share_of_its_oxygens_on_Hf": 0.62}, "Sr": {"effective_coordination_number": 5.35, "oxygen_bond_angstrom": 2.538, "share_of_its_oxygens_on_Si": 0.44, "share_of_its_oxygens_on_Hf": 0.59}}, "Si_O_Si_bridges": 44, "oxygens_on_one_Si": 8, "O_O_bonds": 0}, "structure_from_the_learned_potentials": {"cell_angstrom": [10.5, 10.5, 30.0], "elements": "O Si O O O O Si O O O Si O O O Si O O Si O Si O Si O O O Si O Si Si O Si Si O O O O Si O O O O O Si O O O O O Si Si Si Si O O O O O O O O Si O O Si Si Si O O Si O Si O O Hf O Hf Hf Hf Hf O Hf O Hf Hf O O Hf O Hf O Hf O Hf O O Hf O O O Hf O Hf O O O O O O O O O O Hf O O O O O O O O O O O Hf Hf Hf O Hf O O Hf O O O O Hf O Hf O Hf O O O Ag Sr O Sr O O Ag O O O Sr Ag Sr Sr O Ag Sr O Ag Ag O", "tags": "010100001001101001000101011101000010001111011110110101011011111010010011112211221221121212112222111112212221122121222111122212211112121112222121111111111111111111111", "positions_angstrom": [[2.121, 7.28, 5.304], [6.116, 8.584, 10.021], [10.264, 1.556, 8.039], [3.813, 9.714, 15.587], [2.691, 8.242, 7.793], [8.355, 8.876, 6.858], [4.831, 10.38, 6.188], [0.05, 10.174, 6.078], [7.094, 2.284, 13.658], [6.27, 8.581, 8.426], [0.687, 0.964, 6.815], [2.182, 9.003, 11.68], [1.249, 2.77, 10.136], [10.127, 7.461, 5.675], [0.804, 8.242, 11.323], [0.096, 8.623, 8.091], [5.405, 4.219, 6.454], [6.02, 5.546, 10.131], [1.073, 3.748, 7.644], [0.381, 2.865, 8.798], [3.674, 9.359, 5.609], [8.815, 4.013, 10.539], [3.021, 3.514, 5.781], [7.424, 9.393, 10.485], [0.8, 4.905, 5.32], [3.818, 4.388, 12.284], [8.713, 6.094, 13.814], [4.124, 8.255, 14.958], [0.868, 6.426, 5.888], [2.299, 4.626, 11.72], [1.425, 3.586, 6.068], [3.498, 0.993, 8.41], [4.831, 1.484, 5.714], [4.603, 10.494, 7.78], [5.964, 1.352, 11.323], [6.742, 6.724, 6.697], [9.913, 8.779, 6.629], [4.023, 2.496, 8.012], [4.72, 9.093, 10.698], [3.581, 1.046, 10.031], [8.351, 0.45, 12.27], [7.556, 5.024, 10.254], [6.857, 8.356, 6.94], [5.038, 4.9, 11.256], [0.263, 7.414, 12.612], [9.475, 3.651, 9.131], [8.291, 8.356, 12.711], [1.055, 6.288, 7.506], [4.351, 1.397, 11.429], [9.432, 7.524, 13.604], [1.317, 7.613, 8.396], [8.579, 9.503, 11.594], [0.813, 2.128, 5.665], [10.088, 9.309, 11.02], [2.126, 0.716, 7.558], [3.858, 0.269, 12.5], [3.944, 2.746, 12.218], [6.137, 9.443, 5.944], [8.123, 2.773, 11.267], [1.214, 7.368, 9.999], [3.739, 9.21, 12.018], [10.121, 4.43, 11.462], [4.113, 5.007, 13.723], [5.452, 5.758, 7.067], [7.314, 1.726, 12.17], [3.242, 7.932, 6.276], [4.287, 6.706, 6.46], [4.233, 8.269, 13.221], [4.372, 2.923, 6.469], [5.309, 5.519, 8.674], [1.049, 3.557, 11.585], [9.672, 8.319, 14.985], [2.506, 9.847, 18.907], [4.399, 5.855, 19.329], [2.64, 3.367, 22.675], [4.39, 4.781, 23.161], [0.976, 5.594, 19.184], [9.586, 3.105, 20.516], [4.39, 10.028, 23.174], [6.145, 5.893, 22.881], [6.107, 8.523, 20.5], [9.639, 3.364, 22.679], [0.89, 4.779, 23.161], [2.821, 8.692, 20.572], [9.954, 6.932, 19.505], [2.64, 0.641, 22.878], [7.925, 5.85, 19.34], [4.389, 8.655, 24.646], [9.466, 8.544, 20.61], [7.886, 3.406, 24.634], [7.809, 0.637, 18.999], [4.325, 2.054, 20.18], [9.641, 2.113, 24.263], [2.639, 8.615, 22.691], [4.387, 3.409, 24.632], [0.891, 10.027, 23.174], [1.279, 5.4, 17.202], [7.818, 7.33, 20.778], [1.135, 1.91, 20.313], [2.739, 3.143, 20.631], [1.466, 3.813, 15.12], [7.892, 4.779, 23.164], [0.89, 6.213, 24.692], [4.419, 9.831, 21.058], [4.391, 0.97, 24.691], [6.137, 3.369, 22.677], [6.138, 8.616, 22.691], [0.858, 4.504, 21.02], [8.004, 5.975, 17.337], [0.891, 0.969, 24.693], [0.893, 3.408, 24.632], [8.004, 4.504, 20.998], [2.641, 7.36, 24.27], [4.406, 4.533, 21.06], [7.896, 6.213, 24.694], [9.64, 0.636, 22.883], [6.142, 0.642, 22.88], [0.86, 9.528, 20.973], [2.972, 7.14, 15.32], [6.441, 2.083, 18.523], [7.876, 9.853, 20.982], [9.642, 5.891, 22.876], [9.638, 8.613, 22.689], [4.39, 6.214, 24.69], [6.102, 3.056, 20.435], [7.889, 10.027, 23.176], [6.141, 2.117, 24.261], [9.59, 1.783, 18.878], [0.71, 0.4, 18.998], [7.831, 1.984, 20.69], [1.1, 0.986, 17.098], [2.641, 2.118, 24.26], [2.367, 7.034, 19.424], [2.639, 5.893, 22.876], [6.152, 4.62, 19.174], [3.949, 3.265, 16.052], [2.967, 5.03, 15.86], [7.891, 0.968, 24.696], [9.642, 7.359, 24.27], [0.891, 8.654, 24.646], [6.142, 7.362, 24.272], [4.408, 7.357, 20.749], [7.886, 8.653, 24.648], [8.017, 0.2, 16.976], [0.002, 10.004, 16.01], [6.097, 4.068, 16.845], [9.568, 9.689, 18.948], [2.73, 1.736, 14.608], [9.666, 4.403, 18.973], [2.709, 4.372, 19.115], [7.601, 1.214, 15.336], [1.024, 2.451, 12.735], [6.203, 7.081, 10.649], [6.134, 7.094, 18.97], [10.447, 3.161, 16.963], [10.376, 4.842, 14.278], [7.12, 8.273, 16.952], [6.259, 6.516, 13.299], [4.262, 5.661, 17.331], [10.04, 6.622, 16.527], [4.407, 0.68, 18.055], [5.616, 7.679, 15.239], [2.15, 8.324, 17.122], [9.69, 2.104, 13.798], [6.256, 9.756, 18.881]]}, "structure_after_r2SCAN": {"cell_angstrom": [10.5, 10.5, 30.0], "elements": "O Si O O O O Si O O O Si O O O Si O O Si O Si O Si O O O Si O Si Si O Si Si O O O O Si O O O O O Si O O O O O Si Si Si Si O O O O O O O O Si O O Si Si Si O O Si O Si O O Hf O Hf Hf Hf Hf O Hf O Hf Hf O O Hf O Hf O Hf O Hf O O Hf O O O Hf O Hf O O O O O O O O O O Hf O O O O O O O O O O O Hf Hf Hf O Hf O O Hf O O O O Hf O Hf O Hf O O O Ag Sr O Sr O O Ag O O O Sr Ag Sr Sr O Ag Sr O Ag Ag O", "tags": "010100001001101001000101011101000010001111011110110101011011111010010011112211221221121212112222111112212221122121222111122212211112121112222121111111111111111111111", "positions_angstrom": [[2.121, 7.28, 5.304], [6.173, 8.505, 10.019], [10.264, 1.556, 8.039], [4.115, 9.615, 15.439], [2.691, 8.242, 7.793], [8.355, 8.876, 6.858], [4.831, 10.38, 6.188], [0.05, 10.174, 6.078], [7.043, 2.189, 13.595], [6.27, 8.581, 8.426], [0.687, 0.964, 6.815], [2.26, 8.884, 11.716], [1.296, 2.719, 10.084], [10.127, 7.461, 5.675], [0.874, 8.158, 11.345], [0.096, 8.623, 8.091], [5.405, 4.219, 6.454], [6.026, 5.461, 10.127], [1.073, 3.748, 7.644], [0.381, 2.865, 8.798], [3.674, 9.359, 5.609], [8.828, 3.86, 10.583], [3.021, 3.514, 5.781], [7.505, 9.271, 10.481], [0.8, 4.905, 5.32], [3.845, 4.259, 12.26], [8.837, 5.837, 13.709], [4.398, 8.135, 14.862], [0.868, 6.426, 5.888], [2.302, 4.477, 11.776], [1.425, 3.586, 6.068], [3.498, 0.993, 8.41], [4.831, 1.484, 5.714], [4.603, 10.494, 7.78], [6.015, 1.218, 11.249], [6.742, 6.724, 6.697], [9.913, 8.779, 6.629], [4.023, 2.496, 8.012], [4.759, 9.0, 10.637], [3.589, 0.986, 10.023], [8.322, 0.262, 12.358], [7.515, 4.831, 10.36], [6.857, 8.356, 6.94], [4.976, 4.853, 11.19], [0.352, 7.235, 12.565], [9.491, 3.663, 9.14], [8.37, 8.132, 12.664], [1.055, 6.288, 7.506], [4.407, 1.283, 11.404], [9.515, 7.283, 13.54], [1.317, 7.613, 8.396], [8.626, 9.354, 11.628], [0.813, 2.128, 5.665], [10.158, 9.238, 11.09], [2.126, 0.716, 7.558], [3.944, 0.147, 12.472], [4.03, 2.638, 12.178], [6.137, 9.443, 5.944], [8.226, 2.514, 11.191], [1.244, 7.334, 9.982], [3.832, 9.089, 11.993], [10.14, 4.223, 11.519], [4.257, 4.888, 13.664], [5.452, 5.758, 7.067], [7.34, 1.575, 12.151], [3.242, 7.932, 6.276], [4.287, 6.706, 6.46], [4.41, 8.121, 13.122], [4.372, 2.923, 6.469], [5.309, 5.519, 8.674], [1.088, 3.372, 11.592], [9.73, 8.087, 14.918], [2.972, 9.651, 18.627], [4.874, 5.618, 19.039], [3.127, 3.12, 22.378], [4.877, 4.534, 22.864], [1.446, 5.365, 18.96], [10.049, 2.857, 20.258], [4.877, 9.781, 22.877], [6.632, 5.646, 22.583], [6.585, 8.273, 20.206], [10.126, 3.116, 22.382], [1.377, 4.531, 22.864], [3.302, 8.469, 20.286], [10.427, 6.712, 19.194], [3.127, 0.394, 22.581], [8.39, 5.595, 19.052], [4.876, 8.407, 24.349], [9.947, 8.308, 20.31], [8.373, 3.158, 24.336], [8.274, 0.395, 18.767], [4.797, 1.823, 19.896], [10.128, 1.865, 23.966], [3.126, 8.368, 22.394], [4.874, 3.162, 24.334], [1.378, 9.779, 22.877], [1.653, 5.171, 16.977], [8.304, 7.095, 20.476], [1.609, 1.701, 20.01], [3.223, 2.917, 20.339], [1.779, 3.622, 14.886], [8.379, 4.532, 22.867], [1.377, 5.966, 24.394], [4.907, 9.59, 20.751], [4.878, 0.723, 24.394], [6.624, 3.121, 22.38], [6.625, 8.369, 22.394], [1.353, 4.268, 20.745], [8.467, 5.636, 17.053], [1.378, 0.722, 24.396], [1.38, 3.16, 24.334], [8.459, 4.255, 20.706], [3.128, 7.113, 23.973], [4.887, 4.295, 20.762], [8.383, 5.965, 24.397], [10.127, 0.388, 22.586], [6.629, 0.394, 22.583], [1.331, 9.309, 20.669], [3.277, 7.008, 15.248], [6.921, 1.838, 18.253], [8.364, 9.62, 20.672], [10.128, 5.644, 22.579], [10.125, 8.365, 22.392], [4.877, 5.967, 24.393], [6.569, 2.826, 20.16], [8.376, 9.779, 22.879], [6.628, 1.87, 23.964], [10.04, 1.536, 18.626], [1.176, 0.179, 18.724], [8.292, 1.739, 20.428], [1.514, 0.792, 16.809], [3.128, 1.87, 23.963], [2.822, 6.816, 19.156], [3.126, 5.646, 22.578], [6.612, 4.371, 18.878], [4.266, 3.011, 15.886], [3.324, 4.788, 15.688], [8.378, 0.72, 24.399], [10.129, 7.112, 23.973], [1.378, 8.407, 24.349], [6.629, 7.115, 23.975], [4.884, 7.12, 20.443], [8.373, 8.406, 24.35], [8.452, -0.013, 16.679], [0.18, 9.856, 15.832], [6.514, 3.809, 16.562], [10.04, 9.451, 18.63], [2.946, 1.419, 14.641], [10.141, 4.17, 18.745], [3.188, 4.154, 18.821], [7.762, 1.068, 15.18], [1.121, 2.159, 12.613], [6.296, 6.989, 10.609], [6.617, 6.844, 18.682], [10.785, 2.975, 16.755], [10.57, 4.592, 14.15], [7.591, 8.012, 16.674], [6.404, 6.311, 13.21], [4.739, 5.435, 17.034], [10.567, 6.519, 16.31], [4.888, 0.438, 17.776], [5.912, 7.6, 15.078], [2.351, 8.182, 16.936], [9.972, 1.657, 13.84], [6.739, 9.505, 18.581]]}, "run_times": ["melt and quench of 2 cells with the learned potential PET-MAD, 64 runs (165 atoms): 2,866 to 7,043 s each on 4 vCPUs (AMD EPYC, Intel Xeon).", "r²SCAN relaxation, 124 runs (165 atoms): 115 to 1,288 s each on 16 vCPUs (AMD EPYC, Intel Xeon).", "HSE06 single point, 4 runs (165 atoms): 513 to 999 s each on 16 vCPUs (AMD EPYC, Intel Xeon)."]}